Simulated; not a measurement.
{"formula": "Li8FeO6", "space_group": "P-1", "property": "electric field gradients and quadrupole couplings", "method": {"name": "r²SCAN+U (U = 2.5 eV on Fe)", "program": "dft", "known_error": "In our tests on 74 crystals, none a known magnet or with a U, 83 quadrupole couplings lay typically 10% from the measured ones, but small ones can be far off, and in four salts with nearly degenerate d orbitals Fe's Mössbauer splittings were mostly 1.6 to 3 times too large."}, "notes": ["The gradients are for atoms at rest. Vzz is the tensor's principal value of largest size. A coupling is the size of eQVzz/h, for the isotope's tabulated quadrupole moment Q (Stone, IAEA, INDC(NDS)-0833, 2021). A site's number counts its element's sites in the structure's order.", "The gradients are those of the magnetic state, whose order, uneven filling of the orbitals or slight distortion can give a site a gradient or an asymmetry that the structure's symmetry forbids. Where it makes a site's atoms differ, the largest is given. An NQR line leaves out the hyperfine field of that order, which would split it.", "The remaining notes are on the crystal's structure and ground state.", "In our tests on oxides, the gap in r²SCAN with a U missed measured ones by 0.5 eV on average, and was about as often too wide as too narrow.", "r²SCAN+U can choose the wrong magnetic order, or give one to a crystal that really has none."], "caution": "The crystal's structure or ground state is in some doubt; see the notes after the results.", "values": {"sites": {"Li1": {"Vzz_1e21_V_per_m2": 0.156, "asymmetry": 0.18, "Vzz_axis": "at 86° to its shortest bond (to O)", "isotope": "7Li", "quadrupole_coupling_size_MHz": 0.15, "highest_NQR_line_MHz": 0.076}, "Li2": {"Vzz_1e21_V_per_m2": -0.19, "asymmetry": 0.29, "Vzz_axis": "at 16° to its shortest bond (to O)", "isotope": "7Li", "quadrupole_coupling_size_MHz": 0.183, "highest_NQR_line_MHz": 0.093}, "Li3": {"Vzz_1e21_V_per_m2": 0.22, "asymmetry": 0.36, "Vzz_axis": "at 80° to its shortest bond (to O)", "isotope": "7Li", "quadrupole_coupling_size_MHz": 0.213, "highest_NQR_line_MHz": 0.109}, "Li4": {"Vzz_1e21_V_per_m2": -0.096, "asymmetry": 0.55, "Vzz_axis": "towards a neighbouring O", "isotope": "7Li", "quadrupole_coupling_size_MHz": 0.093, "highest_NQR_line_MHz": 0.049}, "Fe": {"Vzz_1e21_V_per_m2": 1.5, "asymmetry": 0.24}, "O1": {"Vzz_1e21_V_per_m2": 8.51, "asymmetry": 0.25, "isotope": "17O", "quadrupole_coupling_size_MHz": 5.27, "highest_NQR_line_MHz": 1.56}, "O2": {"Vzz_1e21_V_per_m2": 8.12, "asymmetry": 0.16, "isotope": "17O", "quadrupole_coupling_size_MHz": 5.03, "highest_NQR_line_MHz": 1.5}, "O3": {"Vzz_1e21_V_per_m2": 3.97, "asymmetry": 0.39, "isotope": "17O", "quadrupole_coupling_size_MHz": 2.46, "highest_NQR_line_MHz": 0.716}}}, "structure": {"cell": {"a": 5.247, "b": 5.289, "c": 5.734, "alpha": 62.78, "beta": 89.96, "gamma": 63.48}, "sites": [["Li", "2i", 0.1005, 0.4172, 0.341], ["Li", "2i", 0.231, 0.8676, 0.6429], ["Li", "2i", 0.3727, 0.3091, 0.0249], ["Li", "2i", 0.4868, 0.7425, 0.3581], ["Fe", "1a", 0, 0, 0], ["O", "2i", 0.1028, 0.126, 0.2312], ["O", "2i", 0.2175, 0.1543, 0.7642], ["O", "2i", 0.4008, 0.5104, 0.2402]], "relaxed_in": "r²SCAN+U (U = 2.5 eV on Fe)", "starting_structure": "a calculated one from the Alexandria database"}, "ground_state": {"method": "r²SCAN+U", "program": "dft", "energy_above_hull_meV_per_atom": 28, "magnetic_order": "antiferromagnetic"}, "notes_on_the_results": {"notes": ["The remaining notes are on the crystal's structure and ground state.", "The electrons with a U may settle in several states, and this is the lowest that a search found in this cell."]}, "run_times": {"this_property": ["r²SCAN+U single point with electric field gradients (30 atoms, 196 k-points, spin-polarised): 75 s on 16 vCPUs (Intel Xeon)."]}}